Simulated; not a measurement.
{"material": "amorphous SiO₂/largely crystalline HfO₂ with an oxide layer of 50% Ba and 50% Sr", "family": "dipole layers between amorphous silica and largely crystalline hafnia", "design": {"dopant": "Ba", "codopant": "Sr", "share": 50}, "added_cations_1e14_per_cm2": {"Ba": 3.63, "Sr": 3.63}, "method": "Learned potentials made this structure. NEP89 quenched the two films, and PET-MAD relaxed them, and then, with every mass set to 25 u, melted the middle of the stack at 5000 K, held it at 3200 K for 4.5 ps, cooled it to 1400 K in 9 ps and then to 100 K, and relaxed it. r²SCAN at 500 eV (PAW, Γ point, dipole correction) then relaxed it for up to 12 steps, towards 0.12 eV/Å. Atoms tagged 0 stayed where the potentials put them, and those tagged 2 moved as one body. The undoped stacks' and crystalline oxides' values were calculated beforehand in the DFT code, with the same PAW files. A threshold shift is the vacuum step of a blank, which is the same stack with a layer of HfO₂, less this stack's.", "check_against_measurements": "This method missed its check: for six elements, differences between mean shifts were 0.32 V off, where 0.25 was allowed and predicting no change gives 0.44. That supports a large change's direction, and not its size. The other quantities are unchecked. No measured shift was compared for Ba. Measured with Sr alone, in other stacks: the most negative of five caps of unknown dose (Kirsch et al., Applied Physics Letters, 2008), whose shifts were 0.25 to 0.6 V in size (Sivasubramani et al., VLSI Symposium 2007).", "limits": "There is no silicon channel, gate metal or fixed charge, and the layer was put at the interface by hand. The potentials have no explicit long-range electrostatics. PET-MAD's energies favour large dipoles more than r²SCAN's do, so it probably exaggerates differences between layers. The slab's free faces can set its gap. The melt's height is fixed by an assumed volume for each oxide, which the added thickness mostly repeats.", "note": "This is one small glass. Its step scatters from glass to glass by 0.6 to 1.2 V, depending on the layer, so only the mean of many is a prediction. A state's shares are as the DFT code divides it among the atoms, and another division would give other shares.", "zero_of_the_shifts": "The blank only adds HfO₂ to HfO₂, which should shift nothing, yet its vacuum step lies 0.26 ± 0.05 V from that of the stack with no layer, for an unknown cause. So the zero of these shifts is unsure by about that much, and those from the blank were mostly more negative than the measured ones.", "threshold_shift_of_all_cells_V": {"mean": -1.174, "standard_error": 0.09, "cells": 127, "mean_from_the_stack_with_no_layer": -0.912}, "r2SCAN": {"vacuum_step_hafnia_less_silica_eV": -0.469, "slab_gap_eV": 3.29, "highest_filled_state_shares": {"Si": 0.0, "O": 0.95, "Hf": 0.05, "Ba": 0.0, "Sr": 0.0}, "lowest_empty_state_shares": {"Si": 0.0, "O": 0.39, "Hf": 0.61, "Ba": 0.0, "Sr": 0.0}, "threshold_shift_V": -0.691, "largest_force_left_eV_per_angstrom": 0.11, "dopants": {"Ba": {"effective_coordination_number": 5.01, "oxygen_bond_angstrom": 2.695, "share_of_its_oxygens_on_Si": 0.5, "share_of_its_oxygens_on_Hf": 0.56}, "Sr": {"effective_coordination_number": 5.19, "oxygen_bond_angstrom": 2.551, "share_of_its_oxygens_on_Si": 0.52, "share_of_its_oxygens_on_Hf": 0.57}}, "Si_O_Si_bridges": 42, "oxygens_on_one_Si": 11, "O_O_bonds": 0}, "structure_from_the_learned_potentials": {"cell_angstrom": [10.5, 10.5, 30.0], "elements": "Si Si O O Si O Si O Si Si O O O O O O Si O O Si O O Si O O O O O Si O O O O Si O O Si Si O O Si O Si Si O O Si Si O O O O O O Si O O O O O O O Si O O Si O Si Si O O Si O O O O O O Hf O Hf O O O Hf O O O O O O O Hf O O Hf O O O Hf O Hf Hf Hf Hf O Hf O Hf Hf O Hf O O O O O Hf O O Hf Hf O O Hf Hf O O O O O O O O O Hf Hf O O O Hf O Hf Hf O O Ba Ba Ba O Ba O Sr Sr O O Sr Sr O O", "tags": "0101000011100001110111100100111111100110000111000101011000111001111011102221111221112111112212221111212212212112212121122121211112111222112111121111111111111111", "positions_angstrom": [[4.026, 0.804, 6.317], [8.788, 6.48, 13.101], [7.85, 9.579, 5.471], [8.143, 6.896, 9.836], [6.425, 9.243, 6.228], [7.815, 1.216, 8.684], [9.622, 6.257, 6.146], [5.628, 2.714, 8.964], [4.732, 8.157, 10.873], [2.918, 2.546, 10.873], [3.122, 1.436, 18.273], [0.784, 2.546, 5.626], [5.471, 4.987, 5.677], [0.204, 5.222, 5.446], [9.85, 6.064, 7.765], [5.697, 7.701, 9.662], [6.99, 2.159, 9.704], [2.838, 8.041, 7.593], [6.724, 6.075, 7.738], [6.657, 6.491, 9.271], [10.265, 4.556, 9.945], [3.721, 3.91, 10.447], [4.058, 5.008, 15.475], [9.876, 7.841, 5.799], [8.093, 5.905, 5.636], [4.869, 9.764, 10.877], [2.8, 4.302, 5.565], [1.184, 4.244, 7.638], [8.77, 8.164, 10.698], [9.674, 2.968, 12.032], [1.462, 6.373, 9.304], [2.302, 1.927, 9.526], [10.286, 6.541, 13.643], [4.818, 4.094, 9.23], [5.845, 5.188, 9.931], [3.598, 0.368, 7.85], [8.024, 10.09, 8.594], [2.437, 7.625, 8.992], [4.944, 7.397, 12.269], [4.524, 2.376, 6.161], [1.084, 0.961, 5.929], [5.212, 10.276, 5.844], [9.383, 9.387, 6.04], [0.342, 1.879, 12.296], [5.419, 4.306, 14.971], [3.98, 1.599, 11.636], [1.238, 4.073, 6.027], [2.177, 0.593, 8.639], [4.113, 4.438, 7.818], [6.52, 1.368, 11.034], [6.049, 7.687, 5.83], [3.211, 7.709, 10.415], [2.629, 0.649, 5.448], [8.104, 9.508, 10.095], [9.131, 4.074, 11.003], [6.734, 9.429, 7.831], [9.28, 9.691, 7.646], [1.032, 0.646, 7.517], [7.906, 3.417, 10.159], [1.734, 2.734, 11.942], [1.75, 9.494, 12.346], [10.432, 10.447, 5.348], [4.257, 4.004, 6.26], [1.788, 9.819, 9.634], [10.377, 8.467, 10.688], [0.884, 9.747, 11.047], [0.111, 0.684, 11.176], [0.467, 5.274, 8.658], [5.275, 0.579, 11.726], [8.384, 7.876, 12.246], [5.447, 0.26, 13.258], [6.55, 6.152, 6.144], [5.429, 9.805, 23.841], [7.895, 8.385, 22.498], [2.88, 9.928, 23.954], [7.933, 1.383, 18.449], [10.295, 1.973, 19.498], [0.037, 1.168, 21.908], [4.679, 2.653, 17.496], [10.402, 9.956, 23.997], [9.731, 1.382, 23.644], [4.785, 2.911, 19.595], [0.086, 8.325, 21.893], [3.031, 5.291, 14.265], [9.498, 4.719, 23.511], [5.484, 1.112, 16.656], [0.221, 1.546, 16.983], [9.82, 7.09, 18.705], [7.75, 9.764, 16.174], [0.121, 4.74, 21.787], [2.991, 6.586, 23.882], [7.919, 4.534, 22.327], [3.787, 1.203, 20.246], [0.494, 3.045, 23.79], [8.364, 6.411, 23.972], [6.651, 9.99, 22.271], [3.318, 7.731, 18.948], [3.25, 8.763, 14.863], [5.414, 4.955, 21.829], [3.352, 8.114, 16.704], [5.459, 1.329, 22.035], [5.205, 8.125, 19.439], [4.134, 8.268, 23.392], [1.824, 3.041, 22.265], [6.68, 10.333, 17.663], [2.647, 8.295, 21.978], [1.536, 9.991, 22.348], [0.337, 4.369, 18.357], [4.186, 1.082, 23.645], [8.623, 1.452, 20.393], [1.291, 6.468, 20.223], [9.556, 8.06, 23.549], [0.304, 6.471, 23.853], [5.724, 6.147, 19.49], [2.724, 4.833, 22.037], [5.166, 10.276, 19.699], [5.712, 1.772, 24.652], [6.394, 4.223, 19.878], [7.951, 10.138, 20.65], [8.582, 2.991, 24.353], [6.86, 6.36, 22.454], [1.221, 8.023, 18.773], [7.97, 0.901, 22.923], [5.135, 8.865, 17.351], [4.254, 4.969, 23.546], [9.917, 5.383, 19.842], [7.203, 8.52, 18.801], [1.803, 9.568, 17.415], [10.306, 9.562, 19.15], [3.41, 3.046, 23.715], [2.112, 10.27, 20.254], [8.387, 6.572, 20.809], [7.247, 2.666, 21.027], [5.482, 6.798, 23.828], [2.664, 1.177, 22.123], [1.617, 6.495, 22.283], [9.401, 2.932, 17.768], [5.437, 8.252, 21.614], [5.942, 4.324, 24.332], [1.646, 6.977, 17.101], [1.191, 0.725, 18.612], [6.149, 3.914, 17.867], [8.778, 8.382, 19.966], [6.771, 2.838, 23.413], [8.51, 5.244, 11.972], [0.456, 1.35, 13.781], [3.035, 0.727, 14.254], [10.135, 10.065, 15.511], [0.693, 4.962, 15.658], [2.256, 2.772, 20.345], [6.08, 8.666, 14.472], [8.93, 3.966, 16.217], [2.304, 7.267, 13.025], [5.826, 5.105, 12.729], [8.375, 4.213, 19.211], [7.552, 6.344, 14.127], [2.851, 4.884, 19.187], [7.114, 5.509, 16.461], [3.372, 3.992, 16.633], [4.462, 6.418, 16.227]]}, "structure_after_r2SCAN": {"cell_angstrom": [10.5, 10.5, 30.0], "elements": "Si Si O O Si O Si O Si Si O O O O O O Si O O Si O O Si O O O O O Si O O O O Si O O Si Si O O Si O Si Si O O Si Si O O O O O O Si O O O O O O O Si O O Si O Si Si O O Si O O O O O O Hf O Hf O O O Hf O O O O O O O Hf O O Hf O O O Hf O Hf Hf Hf Hf O Hf O Hf Hf O Hf O O O O O Hf O O Hf Hf O O Hf Hf O O O O O O O O O Hf Hf O O O Hf O Hf Hf O O Ba Ba Ba O Ba O Sr Sr O O Sr Sr O O", "tags": "0101000011100001110111100100111111100110000111000101011000111001111011102221111221112111112212221111212212212112212121122121211112111222112111121111111111111111", "positions_angstrom": [[4.026, 0.804, 6.317], [8.831, 6.42, 13.059], [7.85, 9.579, 5.471], [8.119, 6.892, 9.835], [6.425, 9.243, 6.228], [7.815, 1.216, 8.684], [9.622, 6.257, 6.146], [5.628, 2.714, 8.964], [4.752, 8.13, 10.807], [2.903, 2.545, 10.846], [3.053, 0.934, 17.95], [0.784, 2.546, 5.626], [5.471, 4.987, 5.677], [0.204, 5.222, 5.446], [9.85, 6.064, 7.765], [5.674, 7.716, 9.552], [6.974, 2.141, 9.711], [2.826, 7.991, 7.539], [6.724, 6.075, 7.738], [6.645, 6.494, 9.258], [10.274, 4.513, 9.917], [3.73, 3.901, 10.441], [4.084, 4.558, 15.171], [9.876, 7.841, 5.799], [8.093, 5.905, 5.636], [4.871, 9.734, 10.858], [2.8, 4.302, 5.565], [1.184, 4.244, 7.638], [8.774, 8.152, 10.673], [9.665, 2.903, 12.007], [1.47, 6.355, 9.308], [2.295, 1.951, 9.479], [10.335, 6.454, 13.58], [4.817, 4.088, 9.226], [5.837, 5.192, 9.907], [3.598, 0.368, 7.85], [8.024, 10.09, 8.594], [2.446, 7.595, 8.95], [5.016, 7.293, 12.137], [4.524, 2.376, 6.161], [1.084, 0.961, 5.929], [5.212, 10.276, 5.844], [9.383, 9.387, 6.04], [0.374, 1.846, 12.253], [5.51, 4.018, 14.656], [3.914, 1.539, 11.584], [1.238, 4.073, 6.027], [2.177, 0.593, 8.639], [4.113, 4.438, 7.818], [6.481, 1.352, 11.03], [6.049, 7.687, 5.83], [3.226, 7.694, 10.361], [2.629, 0.649, 5.448], [8.089, 9.502, 10.096], [9.149, 4.022, 10.978], [6.734, 9.429, 7.831], [9.28, 9.691, 7.646], [1.032, 0.646, 7.517], [7.889, 3.399, 10.162], [1.692, 2.781, 11.861], [1.658, 9.328, 12.347], [10.432, 10.447, 5.348], [4.257, 4.004, 6.26], [1.826, 9.818, 9.633], [10.37, 8.449, 10.56], [0.886, 9.686, 11.016], [0.147, 0.641, 11.143], [0.467, 5.274, 8.658], [5.228, 0.559, 11.72], [8.462, 7.858, 12.239], [5.392, 0.231, 13.246], [6.55, 6.152, 6.144], [5.294, 9.323, 23.515], [7.76, 7.904, 22.173], [2.744, 9.447, 23.628], [7.86, 0.946, 18.173], [10.239, 1.464, 19.166], [-0.102, 0.692, 21.578], [4.659, 2.135, 17.224], [10.267, 9.474, 23.671], [9.596, 0.9, 23.318], [4.729, 2.398, 19.295], [-0.062, 7.857, 21.551], [3.087, 4.954, 13.963], [9.363, 4.238, 23.186], [5.475, 0.581, 16.423], [0.147, 1.029, 16.656], [9.713, 6.58, 18.383], [7.803, 9.336, 16.013], [0.005, 4.238, 21.462], [2.856, 6.104, 23.556], [7.784, 4.052, 22.002], [3.695, 0.718, 19.956], [0.36, 2.563, 23.465], [8.229, 5.93, 23.646], [6.516, 9.508, 21.945], [3.237, 7.256, 18.651], [3.318, 8.388, 14.655], [5.286, 4.424, 21.517], [3.333, 7.617, 16.457], [5.324, 0.848, 21.71], [5.135, 7.626, 19.162], [3.999, 7.786, 23.067], [1.689, 2.559, 21.939], [6.699, 9.851, 17.493], [2.512, 7.813, 21.652], [1.4, 9.51, 22.022], [0.287, 3.869, 18.036], [4.051, 0.6, 23.319], [8.573, 0.985, 20.115], [1.194, 5.971, 19.892], [9.421, 7.579, 23.223], [0.169, 5.99, 23.527], [5.725, 5.68, 19.275], [2.589, 4.352, 21.712], [5.13, 9.781, 19.474], [5.577, 1.29, 24.327], [6.323, 3.715, 19.596], [7.899, 9.672, 20.342], [8.446, 2.51, 24.027], [6.725, 5.878, 22.129], [1.118, 7.484, 18.402], [7.835, 0.42, 22.598], [5.112, 8.38, 17.097], [4.118, 4.487, 23.221], [9.827, 4.886, 19.521], [7.143, 8.019, 18.572], [1.726, 9.049, 17.072], [10.247, 9.046, 18.826], [3.275, 2.564, 23.39], [2.027, 9.804, 19.943], [8.364, 6.076, 20.543], [7.156, 2.162, 20.727], [5.348, 6.316, 23.503], [2.529, 0.695, 21.798], [1.482, 6.014, 21.958], [9.354, 2.439, 17.444], [5.299, 7.753, 21.314], [5.807, 3.843, 24.007], [1.604, 6.442, 16.764], [1.108, 0.2, 18.286], [6.052, 3.476, 17.573], [8.745, 7.896, 19.718], [6.636, 2.357, 23.088], [8.559, 5.22, 11.908], [0.537, 1.308, 13.724], [3.008, 0.437, 14.348], [10.111, 9.6, 15.102], [0.679, 4.422, 15.292], [2.196, 2.301, 20.028], [6.049, 8.524, 14.322], [8.878, 3.539, 15.936], [2.322, 7.019, 12.87], [5.915, 4.991, 12.583], [8.309, 3.695, 18.911], [7.596, 6.249, 14.068], [2.742, 4.363, 18.864], [7.114, 5.151, 16.302], [3.397, 3.37, 16.158], [4.384, 5.885, 16.091]]}, "run_times": ["melt and quench of 2 cells with the learned potential PET-MAD, 64 runs (160 atoms): 2,020 to 5,320 s each on 4 vCPUs (AMD EPYC, Intel Xeon).", "r²SCAN relaxation, 127 runs (160 atoms): 115 to 1,219 s each on 16 vCPUs (AMD EPYC, Intel Xeon).", "HSE06 single point, 4 runs (160 atoms): 393 to 486 s each on 16 vCPUs (AMD EPYC)."]}